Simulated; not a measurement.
{"formula": "CsSbO3", "space_group": "R-3", "property": "spin–orbit splittings at the band edges", "method": {"name": "r²SCAN with spin–orbit coupling", "program": "dft", "known_error": "In our tests on 11 semiconductors with no atom heavier than tellurium, r²SCAN's split-off energies were typically 5% under the measured ones (in Carrier and Wei, arXiv:cond-mat/0403409), while its gaps are usually too narrow, and its spin splittings have had only one test against measurement (Sakano et al., arXiv:1205.3005)."}, "notes": ["The bands, and so the gap, were made self-consistent with spin–orbit coupling, with no atom moved.", "The crystal has an inversion, which with time reversal keeps every level twofold, so no band's spins are split.", "Coordinates of k are in the reciprocal axes of the conventional cell.", "The remaining notes are on the crystal's structure and ground state.", "The gap in r²SCAN is typically 20 to 30% too narrow, by our tests."], "structure": {"cell": {"a": 5.437, "c": 23.466}, "sites": [["Cs", "6c", 0, 0, 0.1211], ["Sb", "6c", 0, 0, 0.3335], ["O", "18f", 0.0006, 0.4045, 0.9513]], "relaxed_in": "r²SCAN", "starting_structure": "a calculated one from the Open Quantum Materials Database"}, "values": {"r²SCAN_gap_without_the_coupling_eV": 3.41, "r²SCAN_gap_with_the_coupling_eV": 3.41, "valence_top_at": "near k = (0.61, −0.28, 0.89)", "conduction_bottom_at": "Γ", "valence_spin_splitting_meV": 0, "valence_spin_splitting_coefficient_α_eV_Å": 0, "conduction_spin_splitting_meV": 0, "conduction_spin_splitting_coefficient_α_eV_Å": 0}, "ground_state": {"method": "r²SCAN", "program": "dft", "energy_above_hull_meV_per_atom": 0, "magnetic_order": "none"}, "notes_on_the_results": {"notes": ["Without the coupling, neither edge is a threefold level that lies clear of the other bands, so no split-off energy is given."]}, "run_times": {"this_property": ["r²SCAN+SOC single point with band energies (10 atoms, 49 k-points, with a search for the band edges over many further k-points): 9 s on 16 vCPUs (Intel Xeon)."]}}